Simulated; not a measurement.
{"material": "amorphous Zr₁O₁.₂₂N₀.₅₂ on 4H-SiC", "family": "amorphous insulators on GaN and silicon carbide", "design": {"channel": "4H-SiC", "host": "Zr", "guest": "Zr", "share": 0.3, "nitrogen": 0.3}, "what": "one periodic stack of amorphous Zr₁O₁.₂₂N₀.₅₂ and 4H-SiC(0001), with two interfaces", "formula": "Zr36C120H24N22O51Si120", "method": "Quenched from the melt with the learned potential PET-MAD, and partly relaxed in r²SCAN with the channel's inner planes held. The barriers use this stack's line-up, HSE06 edges for the channel, and dielectric-dependent PBE0 edges for the vibrating glass. The channel is two mirrored halves, whose backs are capped with hydrogen and face each other across a gap.", "check_against_measurements": {"summary": "Barriers for holes were compared with 18 photoemission values from three groups, mostly of simple oxides on GaN. A change of insulator within one group's values was 0.63 eV off, against 1.03 eV for predicting no change, but among the metal oxides alone it was hardly better than predicting no change. Barriers for electrons failed the same check (1.6 eV off, no better than no change), and oxynitrides, the interface's own dipole and the other properties are unchecked.", "properties": {"barrier for holes": {"bar": "missed, with an error in a change of 0.63 eV, where 0.5 was allowed and predicting no change gives 1.03", "least_change_taken_as_resolved": "0.65 eV"}}, "failed": {"barrier for electrons": "an error in a change of 1.63 eV, against a bar of 0.50 and 1.60 for predicting no change"}}, "known_limit": "Against 12 measured cases on GaN and SiC, ten of this method's conduction edges were within about 0.8 eV, as often high as low. MgO's was about 3 eV too low, and that of an oxide of Al and Ti 1.5 eV too high. So a change in the barrier for electrons between insulators was no better than predicting none.", "caveats": ["By our own rule, a cell is partly crystallised if its cations' strongest Bragg peak is over half a perfect crystal's. Glassy ones have 0.15 to 0.4 of it, and some lie between.", "The hybrid's gaps of these glasses can miss those of real films by about 2 eV either way. Silica's is 9.9 eV against a measured 8.9 (Afanas'ev and Stesmans, 2000), and MgO's barriers on GaN are 2.3 eV for holes and 0.1 for electrons, against a measured 1.2 and 2.8 (Supardan and colleagues, 2019)."], "quench_ps": 13.8, "partly_crystallised": false, "strongest_bragg_peak_of_the_cations": 0.367, "barriers_ev": {"electrons": -0.362, "holes": 1.166}, "r2scan_gap_at_one_k_point_ev": 1.802, "largest_force_left_ev_angstrom": 0.109, "structure_from_learned_potential": {"lattice_angstrom": [[9.228, 5.328, 0.0], [-9.228, 5.328, 0.0], [0.0, 0.0, 44.338]], "sites_fractional": [["Si", 0.0027, 0.5065, 0.6163], ["Si", 0.1692, 0.8373, 0.6161], ["Si", 0.0013, 0.0034, 0.6193], ["Si", 0.166, 0.3355, 0.6188], ["Si", 0.3365, 0.6677, 0.6191], ["Si", 0.3351, 0.1677, 0.617], ["Si", 0.4997, 0.5017, 0.6189], ["Si", 0.6676, 0.8383, 0.6185], ["Si", 0.5035, 0.0022, 0.6166], ["Si", 0.667, 0.3371, 0.6174], ["Si", 0.8312, 0.6701, 0.6192], ["Si", 0.8339, 0.1715, 0.619], ["C", 0.1711, 0.6705, 0.6036], ["C", 0.3364, 0.0022, 0.603], ["C", 0.1668, 0.1685, 0.6042], ["C", 0.3332, 0.5008, 0.6045], ["C", 0.5007, 0.834, 0.6039], ["C", 0.5002, 0.3363, 0.6037], ["C", 0.6657, 0.6698, 0.6045], ["C", 0.8353, 0.0046, 0.6049], ["C", 0.6688, 0.1701, 0.6038], ["C", 0.8345, 0.5048, 0.6039], ["C", 0.9999, 0.8361, 0.6044], ["C", 0.9999, 0.3365, 0.6042], ["Si", 0.1678, 0.6672, 0.5611], ["Si", 0.3339, 0.0004, 0.5608], ["Si", 0.1664, 0.1669, 0.5616], ["Si", 0.3334, 0.5, 0.5617], ["Si", 0.4999, 0.8328, 0.5613], ["Si", 0.4998, 0.3341, 0.5613], ["Si", 0.6663, 0.6671, 0.5617], ["Si", 0.8338, 0.0009, 0.5618], ["Si", 0.6673, 0.1673, 0.5612], ["Si", 0.8333, 0.5011, 0.5613], ["Si", 0.9995, 0.8339, 0.5615], ["Si", 0.9998, 0.3334, 0.5614], ["C", 0.1667, 0.5, 0.5472], ["C", 0.3333, 0.8333, 0.5472], ["C", 0.1667, 1.0, 0.5472], ["C", 0.3333, 0.3333, 0.5472], ["C", 0.5, 0.6667, 0.5472], ["C", 0.5, 0.1667, 0.5472], ["C", 0.6667, 0.5, 0.5472], ["C", 0.8333, 0.8333, 0.5472], ["C", 0.6667, 1.0, 0.5472], ["C", 0.8333, 0.3333, 0.5472], ["C", 0.0, 0.6667, 0.5472], ["C", 0.0, 0.1667, 0.5472], ["Si", 0.1667, 0.5, 0.5045], ["Si", 0.3333, 0.8333, 0.5045], ["Si", 0.1667, 1.0, 0.5045], ["Si", 0.3333, 0.3333, 0.5045], ["Si", 0.5, 0.6667, 0.5045], ["Si", 0.5, 0.1667, 0.5045], ["Si", 0.6667, 0.5, 0.5045], ["Si", 0.8333, 0.8333, 0.5045], ["Si", 0.6667, 1.0, 0.5045], ["Si", 0.8333, 0.3333, 0.5045], ["Si", 0.0, 0.6667, 0.5045], ["Si", 0.0, 0.1667, 0.5045], ["C", 0.1667, 0.6667, 0.4903], ["C", 0.3333, 0.0, 0.4903], ["C", 0.1667, 0.1667, 0.4903], ["C", 0.3333, 0.5, 0.4903], ["C", 0.5, 0.8333, 0.4903], ["C", 0.5, 0.3333, 0.4903], ["C", 0.6667, 0.6667, 0.4903], ["C", 0.8333, 0.0, 0.4903], ["C", 0.6667, 0.1667, 0.4903], ["C", 0.8333, 0.5, 0.4903], ["C", 0.0, 0.8333, 0.4903], ["C", 0.0, 0.3333, 0.4903], ["Si", 0.1667, 0.6667, 0.4477], ["Si", 0.3333, 0.0, 0.4477], ["Si", 0.1667, 0.1667, 0.4477], ["Si", 0.3333, 0.5, 0.4477], ["Si", 0.5, 0.8333, 0.4477], ["Si", 0.5, 0.3333, 0.4477], ["Si", 0.6667, 0.6667, 0.4477], ["Si", 0.8333, 0.0, 0.4477], ["Si", 0.6667, 0.1667, 0.4477], ["Si", 0.8333, 0.5, 0.4477], ["Si", 0.0, 0.8333, 0.4477], ["Si", 0.0, 0.3333, 0.4477], ["C", 1.0, 0.5, 0.4336], ["C", 0.1667, 0.8333, 0.4336], ["C", 0.0, 0.0, 0.4336], ["C", 0.1667, 0.3333, 0.4336], ["C", 0.3333, 0.6667, 0.4336], ["C", 0.3333, 0.1667, 0.4336], ["C", 0.5, 0.5, 0.4336], ["C", 0.6667, 0.8333, 0.4336], ["C", 0.5, 1.0, 0.4336], ["C", 0.6667, 0.3333, 0.4336], ["C", 0.8333, 0.6667, 0.4336], ["C", 0.8333, 0.1667, 0.4336], ["Si", 1.0, 0.5, 0.3909], ["Si", 0.1667, 0.8333, 0.3909], ["Si", 0.0, 0.0, 0.3909], ["Si", 0.1667, 0.3333, 0.3909], ["Si", 0.3333, 0.6667, 0.3909], ["Si", 0.3333, 0.1667, 0.3909], ["Si", 0.5, 0.5, 0.3909], ["Si", 0.6667, 0.8333, 0.3909], ["Si", 0.5, 1.0, 0.3909], ["Si", 0.6667, 0.3333, 0.3909], ["Si", 0.8333, 0.6667, 0.3909], ["Si", 0.8333, 0.1667, 0.3909], ["C", 0.1667, 0.6667, 0.3767], ["C", 0.3333, 0.0, 0.3767], ["C", 0.1667, 0.1667, 0.3767], ["C", 0.3333, 0.5, 0.3767], ["C", 0.5, 0.8333, 0.3767], ["C", 0.5, 0.3333, 0.3767], ["C", 0.6667, 0.6667, 0.3767], ["C", 0.8333, 0.0, 0.3767], ["C", 0.6667, 0.1667, 0.3767], ["C", 0.8333, 0.5, 0.3767], ["C", 0.0, 0.8333, 0.3767], ["C", 0.0, 0.3333, 0.3767], ["H", 0.1667, 0.6667, 0.3526], ["H", 0.3333, 0.0, 0.3526], ["H", 0.1667, 0.1667, 0.3526], ["H", 0.3333, 0.5, 0.3526], ["H", 0.5, 0.8333, 0.3526], ["H", 0.5, 0.3333, 0.3526], ["H", 0.6667, 0.6667, 0.3526], ["H", 0.8333, 0.0, 0.3526], ["H", 0.6667, 0.1667, 0.3526], ["H", 0.8333, 0.5, 0.3526], ["H", 0.0, 0.8333, 0.3526], ["H", 0.0, 0.3333, 0.3526], ["Si", 0.9984, 0.5003, 0.0005], ["Si", 0.1669, 0.8334, 0.9993], ["Si", 0.0009, 0.9974, 0.9991], ["Si", 0.1653, 0.334, 0.9982], ["Si", 0.3342, 0.6683, 0.9998], ["Si", 0.3345, 0.1657, 0.999], ["Si", 0.5023, 0.5032, 0.9978], ["Si", 0.6661, 0.8341, 0.9992], ["Si", 0.4998, 0.9998, 0.0005], ["Si", 0.6703, 0.3357, 0.0], ["Si", 0.8329, 0.6657, 0.999], ["Si", 0.8333, 0.1657, 0.9998], ["C", 0.1675, 0.6673, 0.0137], ["C", 0.3328, 0.0003, 0.014], ["C", 0.1676, 0.167, 0.0127], ["C", 0.3338, 0.5001, 0.0128], ["C", 0.4999, 0.8333, 0.014], ["C", 0.5006, 0.3345, 0.0126], ["C", 0.6668, 0.6674, 0.0134], ["C", 0.8345, 0.999, 0.0134], ["C", 0.6675, 0.1676, 0.0139], ["C", 0.8333, 0.5008, 0.0144], ["C", 0.9999, 0.8322, 0.0135], ["C", 0.9999, 0.3334, 0.0139], ["Si", 0.1671, 0.667, 0.0566], ["Si", 0.333, 0.0002, 0.0567], ["Si", 0.1669, 0.1668, 0.0562], ["Si", 0.3335, 0.4999, 0.0562], ["Si", 0.4998, 0.833, 0.0567], ["Si", 0.4999, 0.3337, 0.0562], ["Si", 0.6665, 0.6667, 0.0563], ["Si", 0.8336, 0.9995, 0.0564], ["Si", 0.667, 0.1671, 0.0567], ["Si", 0.8332, 0.5001, 0.0569], ["Si", 0.9998, 0.8331, 0.0564], ["Si", 0.0002, 0.3333, 0.0566], ["C", 0.1667, 0.5, 0.0709], ["C", 0.3333, 0.8333, 0.0709], ["C", 0.1667, 1.0, 0.0709], ["C", 0.3333, 0.3333, 0.0709], ["C", 0.5, 0.6667, 0.0709], ["C", 0.5, 0.1667, 0.0709], ["C", 0.6667, 0.5, 0.0709], ["C", 0.8333, 0.8333, 0.0709], ["C", 0.6667, 1.0, 0.0709], ["C", 0.8333, 0.3333, 0.0709], ["C", 0.0, 0.6667, 0.0709], ["C", 0.0, 0.1667, 0.0709], ["Si", 0.1667, 0.5, 0.1136], ["Si", 0.3333, 0.8333, 0.1136], ["Si", 0.1667, 1.0, 0.1136], ["Si", 0.3333, 0.3333, 0.1136], ["Si", 0.5, 0.6667, 0.1136], ["Si", 0.5, 0.1667, 0.1136], ["Si", 0.6667, 0.5, 0.1136], ["Si", 0.8333, 0.8333, 0.1136], ["Si", 0.6667, 1.0, 0.1136], ["Si", 0.8333, 0.3333, 0.1136], ["Si", 0.0, 0.6667, 0.1136], ["Si", 0.0, 0.1667, 0.1136], ["C", 0.1667, 0.6667, 0.1278], ["C", 0.3333, 0.0, 0.1278], ["C", 0.1667, 0.1667, 0.1278], ["C", 0.3333, 0.5, 0.1278], ["C", 0.5, 0.8333, 0.1278], ["C", 0.5, 0.3333, 0.1278], ["C", 0.6667, 0.6667, 0.1278], ["C", 0.8333, 0.0, 0.1278], ["C", 0.6667, 0.1667, 0.1278], ["C", 0.8333, 0.5, 0.1278], ["C", 0.0, 0.8333, 0.1278], ["C", 0.0, 0.3333, 0.1278], ["Si", 0.1667, 0.6667, 0.1704], ["Si", 0.3333, 0.0, 0.1704], ["Si", 0.1667, 0.1667, 0.1704], ["Si", 0.3333, 0.5, 0.1704], ["Si", 0.5, 0.8333, 0.1704], ["Si", 0.5, 0.3333, 0.1704], ["Si", 0.6667, 0.6667, 0.1704], ["Si", 0.8333, 0.0, 0.1704], ["Si", 0.6667, 0.1667, 0.1704], ["Si", 0.8333, 0.5, 0.1704], ["Si", 0.0, 0.8333, 0.1704], ["Si", 0.0, 0.3333, 0.1704], ["C", 1.0, 0.5, 0.1844], ["C", 0.1667, 0.8333, 0.1844], ["C", 0.0, 0.0, 0.1844], ["C", 0.1667, 0.3333, 0.1844], ["C", 0.3333, 0.6667, 0.1844], ["C", 0.3333, 0.1667, 0.1844], ["C", 0.5, 0.5, 0.1844], ["C", 0.6667, 0.8333, 0.1844], ["C", 0.5, 1.0, 0.1844], ["C", 0.6667, 0.3333, 0.1844], ["C", 0.8333, 0.6667, 0.1844], ["C", 0.8333, 0.1667, 0.1844], ["Si", 1.0, 0.5, 0.2272], ["Si", 0.1667, 0.8333, 0.2272], ["Si", 0.0, 0.0, 0.2272], ["Si", 0.1667, 0.3333, 0.2272], ["Si", 0.3333, 0.6667, 0.2272], ["Si", 0.3333, 0.1667, 0.2272], ["Si", 0.5, 0.5, 0.2272], ["Si", 0.6667, 0.8333, 0.2272], ["Si", 0.5, 1.0, 0.2272], ["Si", 0.6667, 0.3333, 0.2272], ["Si", 0.8333, 0.6667, 0.2272], ["Si", 0.8333, 0.1667, 0.2272], ["C", 0.1667, 0.6667, 0.2414], ["C", 0.3333, 0.0, 0.2414], ["C", 0.1667, 0.1667, 0.2414], ["C", 0.3333, 0.5, 0.2414], ["C", 0.5, 0.8333, 0.2414], ["C", 0.5, 0.3333, 0.2414], ["C", 0.6667, 0.6667, 0.2414], ["C", 0.8333, 0.0, 0.2414], ["C", 0.6667, 0.1667, 0.2414], ["C", 0.8333, 0.5, 0.2414], ["C", 0.0, 0.8333, 0.2414], ["C", 0.0, 0.3333, 0.2414], ["H", 0.1667, 0.6667, 0.2655], ["H", 0.3333, 0.0, 0.2655], ["H", 0.1667, 0.1667, 0.2655], ["H", 0.3333, 0.5, 0.2655], ["H", 0.5, 0.8333, 0.2655], ["H", 0.5, 0.3333, 0.2655], ["H", 0.6667, 0.6667, 0.2655], ["H", 0.8333, 0.0, 0.2655], ["H", 0.6667, 0.1667, 0.2655], ["H", 0.8333, 0.5, 0.2655], ["H", 0.0, 0.8333, 0.2655], ["H", 0.0, 0.3333, 0.2655], ["N", 0.5199, 0.3299, 0.9107], ["O", 0.6765, 0.6812, 0.9061], ["Zr", 0.4042, 0.5779, 0.6913], ["O", 0.8536, 0.0173, 0.897], ["Zr", 0.2445, 0.3438, 0.7456], ["O", 0.2516, 0.633, 0.7899], ["O", 0.6724, 0.3396, 0.9621], ["O", 0.8674, 0.9408, 0.8384], ["N", 0.6311, 0.6418, 0.7078], ["N", 0.3068, 0.5272, 0.8368], ["O", 0.3334, 0.6642, 0.9615], ["Zr", 0.8232, 0.459, 0.7496], ["O", 0.1926, 0.7503, 0.7065], ["N", 0.0279, 0.8456, 0.8954], ["Zr", 0.4869, 0.0399, 0.8696], ["Zr", 0.2695, 0.0209, 0.8045], ["O", 0.1755, 0.8382, 0.6532], ["Zr", 0.5301, 0.1628, 0.9349], ["O", 0.5011, 0.5037, 0.6562], ["Zr", 0.3892, 0.397, 0.8232], ["O", 0.2618, 0.0537, 0.7074], ["N", 0.8709, 0.6913, 0.8437], ["Zr", 0.8981, 0.1678, 0.7489], ["N", 0.6027, 0.3827, 0.7368], ["O", 0.3598, 0.3709, 0.7059], ["O", 0.3286, 0.1532, 0.6538], ["Zr", 0.0173, 0.3758, 0.6834], ["O", 0.6595, 0.7448, 0.7808], ["N", 0.2726, 0.8802, 0.8389], ["Zr", 0.9832, 0.1549, 0.9354], ["O", 0.1823, 0.4728, 0.7141], ["Zr", 0.6609, 0.1191, 0.7997], ["Zr", 0.8332, 0.1753, 0.8766], ["Zr", 0.0182, 0.1159, 0.8141], ["O", 0.7939, 0.6086, 0.7725], ["O", 0.1617, 0.1513, 0.9134], ["O", 0.1668, 0.8402, 0.9624], ["Zr", 0.6026, 0.8741, 0.7552], ["O", 0.5257, 0.8852, 0.8592], ["Zr", 0.1519, 0.46, 0.8704], ["O", 0.8317, 0.1823, 0.6566], ["Zr", 0.0789, 0.7289, 0.865], ["O", 0.531, 0.1502, 0.6998], ["N", 0.8062, 0.0404, 0.7845], ["Zr", 0.8458, 0.8272, 0.8797], ["O", 0.4997, 0.007, 0.964], ["O", 0.3532, 0.0145, 0.9062], ["O", 0.8379, 0.1585, 0.9631], ["Zr", 0.9987, 0.6849, 0.6842], ["O", 0.0015, 0.5046, 0.9636], ["O", 0.3402, 0.162, 0.9607], ["O", 0.4105, 0.4434, 0.7784], ["Zr", 0.7662, 0.4553, 0.852], ["Zr", 0.8428, 0.7799, 0.8053], ["Zr", 0.1079, 0.9764, 0.7433], ["O", 0.0106, 0.9992, 0.9612], ["O", 0.8459, 0.3203, 0.7803], ["Zr", 0.7007, 0.5119, 0.9297], ["N", 0.9933, 0.3193, 0.9037], ["N", 0.8564, 0.5046, 0.7048], ["O", 0.4308, 0.6548, 0.7392], ["Zr", 0.5121, 0.6762, 0.9339], ["O", 0.7655, 0.9729, 0.7177], ["O", 0.9956, 0.2635, 0.8411], ["Zr", 0.6481, 0.4551, 0.6887], ["N", 0.0702, 0.1578, 0.7235], ["Zr", 0.1508, 0.5111, 0.9363], ["O", 0.8495, 0.2579, 0.7126], ["Zr", 0.5934, 0.5671, 0.7533], ["O", 0.0136, 0.5212, 0.6539], ["N", 0.2661, 0.9243, 0.7593], ["N", 0.0366, 0.9418, 0.7888], ["Zr", 0.0573, 0.4646, 0.8012], ["Zr", 0.4623, 0.1563, 0.7438], ["O", 0.8219, 0.5098, 0.8937], ["O", 0.9673, 0.83, 0.7116], ["O", 0.5856, 0.4458, 0.8353], ["Zr", 0.1616, 0.9677, 0.9301], ["O", 0.6509, 0.8285, 0.9623], ["Zr", 0.2575, 0.7328, 0.7498], ["O", 0.5105, 0.9994, 0.6537], ["O", 0.0835, 0.2949, 0.7788], ["O", 0.4782, 0.8861, 0.7102], ["N", 0.6809, 0.205, 0.8443], ["O", 0.665, 0.3449, 0.6537], ["Zr", 0.6689, 0.0754, 0.6925], ["O", 0.347, 0.6639, 0.6562], ["O", 0.675, 0.8541, 0.6558], ["N", 0.0022, 0.5228, 0.8402], ["Zr", 0.3437, 0.9435, 0.6851], ["O", 0.0419, 0.5798, 0.7606], ["N", 0.496, 0.8935, 0.7909], ["Zr", 0.7955, 0.823, 0.6873], ["O", 0.1568, 0.631, 0.8936], ["O", 0.6381, 0.0998, 0.7487], ["Zr", 0.1843, 0.1758, 0.6816], ["N", 0.323, 0.5078, 0.9075], ["O", 0.8253, 0.652, 0.9625], ["Zr", 0.3825, 0.7611, 0.8259], ["O", 0.0043, 0.0076, 0.6571], ["N", 0.8281, 0.6778, 0.6581], ["O", 0.6442, 0.1209, 0.9025], ["N", 0.2346, 0.1812, 0.8241], ["O", 0.4886, 0.1593, 0.7913], ["N", 0.1553, 0.3307, 0.6578], ["Zr", 0.3417, 0.3379, 0.9279], ["N", 0.1595, 0.3359, 0.9588], ["O", 0.2844, 0.1802, 0.7585], ["N", 0.5061, 0.5112, 0.9578]]}, "structure_after_r2scan": {"lattice_angstrom": [[9.228, 5.328, 0.0], [-9.228, 5.328, 0.0], [0.0, 0.0, 44.338]], "sites_fractional": [["Si", 0.0022, 0.5048, 0.6166], ["Si", 0.1691, 0.8357, 0.6167], ["Si", 0.0008, 0.0013, 0.6195], ["Si", 0.1655, 0.3336, 0.6195], ["Si", 0.3354, 0.6664, 0.6191], ["Si", 0.3357, 0.1682, 0.6172], ["Si", 0.4989, 0.5014, 0.6191], ["Si", 0.6678, 0.8387, 0.6189], ["Si", 0.5022, 0.0004, 0.6166], ["Si", 0.6655, 0.3343, 0.6178], ["Si", 0.8295, 0.6675, 0.6197], ["Si", 0.8336, 0.1701, 0.6188], ["C", 0.1702, 0.6692, 0.6037], ["C", 0.3356, 0.0014, 0.6033], ["C", 0.1663, 0.1671, 0.6044], ["C", 0.3324, 0.4996, 0.6047], ["C", 0.5004, 0.8329, 0.604], ["C", 0.5006, 0.3364, 0.6038], ["C", 0.6654, 0.6696, 0.6049], ["C", 0.8354, 0.0036, 0.605], ["C", 0.6678, 0.1684, 0.6039], ["C", 0.8334, 0.5026, 0.6044], ["C", 0.9992, 0.8339, 0.605], ["C", 0.9998, 0.3355, 0.6044], ["Si", 0.1677, 0.667, 0.5612], ["Si", 0.3337, 0.0002, 0.561], ["Si", 0.1662, 0.1667, 0.5617], ["Si", 0.3331, 0.4996, 0.5618], ["Si", 0.5, 0.8325, 0.5614], ["Si", 0.4999, 0.3342, 0.5614], ["Si", 0.6663, 0.6672, 0.5619], ["Si", 0.8339, 0.0007, 0.5618], ["Si", 0.6671, 0.167, 0.5613], ["Si", 0.8331, 0.5007, 0.5615], ["Si", 0.9993, 0.8333, 0.5618], ["Si", 0.9999, 0.3333, 0.5615], ["C", 0.1667, 0.5, 0.5472], ["C", 0.3333, 0.8333, 0.5472], ["C", 0.1667, 1.0, 0.5472], ["C", 0.3333, 0.3333, 0.5472], ["C", 0.5, 0.6667, 0.5472], ["C", 0.5, 0.1667, 0.5472], ["C", 0.6667, 0.5, 0.5472], ["C", 0.8333, 0.8333, 0.5472], ["C", 0.6667, 1.0, 0.5472], ["C", 0.8333, 0.3333, 0.5472], ["C", 0.0, 0.6667, 0.5472], ["C", 0.0, 0.1667, 0.5472], ["Si", 0.1667, 0.5, 0.5045], ["Si", 0.3333, 0.8333, 0.5045], ["Si", 0.1667, 1.0, 0.5045], ["Si", 0.3333, 0.3333, 0.5045], ["Si", 0.5, 0.6667, 0.5045], ["Si", 0.5, 0.1667, 0.5045], ["Si", 0.6667, 0.5, 0.5045], ["Si", 0.8333, 0.8333, 0.5045], ["Si", 0.6667, 1.0, 0.5045], ["Si", 0.8333, 0.3333, 0.5045], ["Si", 0.0, 0.6667, 0.5045], ["Si", 0.0, 0.1667, 0.5045], ["C", 0.1667, 0.6667, 0.4903], ["C", 0.3333, 0.0, 0.4903], ["C", 0.1667, 0.1667, 0.4903], ["C", 0.3333, 0.5, 0.4903], ["C", 0.5, 0.8333, 0.4903], ["C", 0.5, 0.3333, 0.4903], ["C", 0.6667, 0.6667, 0.4903], ["C", 0.8333, 0.0, 0.4903], ["C", 0.6667, 0.1667, 0.4903], ["C", 0.8333, 0.5, 0.4903], ["C", 0.0, 0.8333, 0.4903], ["C", 0.0, 0.3333, 0.4903], ["Si", 0.1667, 0.6667, 0.4477], ["Si", 0.3333, 0.0, 0.4477], ["Si", 0.1667, 0.1667, 0.4477], ["Si", 0.3333, 0.5, 0.4477], ["Si", 0.5, 0.8333, 0.4477], ["Si", 0.5, 0.3333, 0.4477], ["Si", 0.6667, 0.6667, 0.4477], ["Si", 0.8333, 0.0, 0.4477], ["Si", 0.6667, 0.1667, 0.4477], ["Si", 0.8333, 0.5, 0.4477], ["Si", 0.0, 0.8333, 0.4477], ["Si", 0.0, 0.3333, 0.4477], ["C", 1.0, 0.5, 0.4336], ["C", 0.1667, 0.8333, 0.4336], ["C", 0.0, 0.0, 0.4336], ["C", 0.1667, 0.3333, 0.4336], ["C", 0.3333, 0.6667, 0.4336], ["C", 0.3333, 0.1667, 0.4336], ["C", 0.5, 0.5, 0.4336], ["C", 0.6667, 0.8333, 0.4336], ["C", 0.5, 1.0, 0.4336], ["C", 0.6667, 0.3333, 0.4336], ["C", 0.8333, 0.6667, 0.4336], ["C", 0.8333, 0.1667, 0.4336], ["Si", 1.0, 0.5, 0.3909], ["Si", 0.1667, 0.8333, 0.3909], ["Si", 0.0, 0.0, 0.3909], ["Si", 0.1667, 0.3333, 0.3909], ["Si", 0.3333, 0.6667, 0.3909], ["Si", 0.3333, 0.1667, 0.3909], ["Si", 0.5, 0.5, 0.3909], ["Si", 0.6667, 0.8333, 0.3909], ["Si", 0.5, 1.0, 0.3909], ["Si", 0.6667, 0.3333, 0.3909], ["Si", 0.8333, 0.6667, 0.3909], ["Si", 0.8333, 0.1667, 0.3909], ["C", 0.1667, 0.6667, 0.3767], ["C", 0.3333, 0.0, 0.3767], ["C", 0.1667, 0.1667, 0.3767], ["C", 0.3333, 0.5, 0.3767], ["C", 0.5, 0.8333, 0.3767], ["C", 0.5, 0.3333, 0.3767], ["C", 0.6667, 0.6667, 0.3767], ["C", 0.8333, 0.0, 0.3767], ["C", 0.6667, 0.1667, 0.3767], ["C", 0.8333, 0.5, 0.3767], ["C", 0.0, 0.8333, 0.3767], ["C", 0.0, 0.3333, 0.3767], ["H", 0.1667, 0.6667, 0.3526], ["H", 0.3333, 0.0, 0.3526], ["H", 0.1667, 0.1667, 0.3526], ["H", 0.3333, 0.5, 0.3526], ["H", 0.5, 0.8333, 0.3526], ["H", 0.5, 0.3333, 0.3526], ["H", 0.6667, 0.6667, 0.3526], ["H", 0.8333, 0.0, 0.3526], ["H", 0.6667, 0.1667, 0.3526], ["H", 0.8333, 0.5, 0.3526], ["H", 0.0, 0.8333, 0.3526], ["H", 0.0, 0.3333, 0.3526], ["Si", 0.9971, 0.498, 0.001], ["Si", 0.1656, 0.8312, 0.0], ["Si", 0.9993, 0.9946, 0.9997], ["Si", 0.1631, 0.3311, 0.9985], ["Si", 0.332, 0.6653, 0.9998], ["Si", 0.3329, 0.1629, 0.9994], ["Si", 0.5006, 0.5007, 0.9981], ["Si", 0.6638, 0.8309, 0.9995], ["Si", 0.4984, 0.9976, 0.001], ["Si", 0.6685, 0.3328, 0.0005], ["Si", 0.8312, 0.6631, 0.9994], ["Si", 0.8321, 0.1633, 0.0004], ["C", 0.1663, 0.6653, 0.0139], ["C", 0.3316, 0.9981, 0.0145], ["C", 0.1661, 0.1647, 0.013], ["C", 0.3323, 0.4979, 0.013], ["C", 0.498, 0.8308, 0.0142], ["C", 0.4994, 0.3324, 0.0129], ["C", 0.6656, 0.6653, 0.0136], ["C", 0.8326, 0.9962, 0.0136], ["C", 0.6666, 0.1655, 0.0143], ["C", 0.8321, 0.4985, 0.0146], ["C", 0.9983, 0.8296, 0.0139], ["C", 0.9984, 0.3313, 0.0143], ["Si", 0.167, 0.6667, 0.0567], ["Si", 0.3327, 0.9997, 0.0568], ["Si", 0.1666, 0.1665, 0.0562], ["Si", 0.3332, 0.4995, 0.0561], ["Si", 0.4993, 0.8325, 0.0567], ["Si", 0.4997, 0.3334, 0.0562], ["Si", 0.6662, 0.6662, 0.0563], ["Si", 0.8332, 0.9988, 0.0565], ["Si", 0.667, 0.1668, 0.0568], ["Si", 0.8329, 0.4996, 0.0569], ["Si", 0.9994, 0.8326, 0.0565], ["Si", 0.9999, 0.3328, 0.0566], ["C", 0.1667, 0.5, 0.0709], ["C", 0.3333, 0.8333, 0.0709], ["C", 0.1667, 1.0, 0.0709], ["C", 0.3333, 0.3333, 0.0709], ["C", 0.5, 0.6667, 0.0709], ["C", 0.5, 0.1667, 0.0709], ["C", 0.6667, 0.5, 0.0709], ["C", 0.8333, 0.8333, 0.0709], ["C", 0.6667, 1.0, 0.0709], ["C", 0.8333, 0.3333, 0.0709], ["C", 0.0, 0.6667, 0.0709], ["C", 0.0, 0.1667, 0.0709], ["Si", 0.1667, 0.5, 0.1136], ["Si", 0.3333, 0.8333, 0.1136], ["Si", 0.1667, 1.0, 0.1136], ["Si", 0.3333, 0.3333, 0.1136], ["Si", 0.5, 0.6667, 0.1136], ["Si", 0.5, 0.1667, 0.1136], ["Si", 0.6667, 0.5, 0.1136], ["Si", 0.8333, 0.8333, 0.1136], ["Si", 0.6667, 1.0, 0.1136], ["Si", 0.8333, 0.3333, 0.1136], ["Si", 0.0, 0.6667, 0.1136], ["Si", 0.0, 0.1667, 0.1136], ["C", 0.1667, 0.6667, 0.1278], ["C", 0.3333, 0.0, 0.1278], ["C", 0.1667, 0.1667, 0.1278], ["C", 0.3333, 0.5, 0.1278], ["C", 0.5, 0.8333, 0.1278], ["C", 0.5, 0.3333, 0.1278], ["C", 0.6667, 0.6667, 0.1278], ["C", 0.8333, 0.0, 0.1278], ["C", 0.6667, 0.1667, 0.1278], ["C", 0.8333, 0.5, 0.1278], ["C", 0.0, 0.8333, 0.1278], ["C", 0.0, 0.3333, 0.1278], ["Si", 0.1667, 0.6667, 0.1704], ["Si", 0.3333, 0.0, 0.1704], ["Si", 0.1667, 0.1667, 0.1704], ["Si", 0.3333, 0.5, 0.1704], ["Si", 0.5, 0.8333, 0.1704], ["Si", 0.5, 0.3333, 0.1704], ["Si", 0.6667, 0.6667, 0.1704], ["Si", 0.8333, 0.0, 0.1704], ["Si", 0.6667, 0.1667, 0.1704], ["Si", 0.8333, 0.5, 0.1704], ["Si", 0.0, 0.8333, 0.1704], ["Si", 0.0, 0.3333, 0.1704], ["C", 1.0, 0.5, 0.1844], ["C", 0.1667, 0.8333, 0.1844], ["C", 0.0, 0.0, 0.1844], ["C", 0.1667, 0.3333, 0.1844], ["C", 0.3333, 0.6667, 0.1844], ["C", 0.3333, 0.1667, 0.1844], ["C", 0.5, 0.5, 0.1844], ["C", 0.6667, 0.8333, 0.1844], ["C", 0.5, 1.0, 0.1844], ["C", 0.6667, 0.3333, 0.1844], ["C", 0.8333, 0.6667, 0.1844], ["C", 0.8333, 0.1667, 0.1844], ["Si", 1.0, 0.5, 0.2272], ["Si", 0.1667, 0.8333, 0.2272], ["Si", 0.0, 0.0, 0.2272], ["Si", 0.1667, 0.3333, 0.2272], ["Si", 0.3333, 0.6667, 0.2272], ["Si", 0.3333, 0.1667, 0.2272], ["Si", 0.5, 0.5, 0.2272], ["Si", 0.6667, 0.8333, 0.2272], ["Si", 0.5, 1.0, 0.2272], ["Si", 0.6667, 0.3333, 0.2272], ["Si", 0.8333, 0.6667, 0.2272], ["Si", 0.8333, 0.1667, 0.2272], ["C", 0.1667, 0.6667, 0.2414], ["C", 0.3333, 0.0, 0.2414], ["C", 0.1667, 0.1667, 0.2414], ["C", 0.3333, 0.5, 0.2414], ["C", 0.5, 0.8333, 0.2414], ["C", 0.5, 0.3333, 0.2414], ["C", 0.6667, 0.6667, 0.2414], ["C", 0.8333, 0.0, 0.2414], ["C", 0.6667, 0.1667, 0.2414], ["C", 0.8333, 0.5, 0.2414], ["C", 0.0, 0.8333, 0.2414], ["C", 0.0, 0.3333, 0.2414], ["H", 0.1667, 0.6667, 0.2655], ["H", 0.3333, 0.0, 0.2655], ["H", 0.1667, 0.1667, 0.2655], ["H", 0.3333, 0.5, 0.2655], ["H", 0.5, 0.8333, 0.2655], ["H", 0.5, 0.3333, 0.2655], ["H", 0.6667, 0.6667, 0.2655], ["H", 0.8333, 0.0, 0.2655], ["H", 0.6667, 0.1667, 0.2655], ["H", 0.8333, 0.5, 0.2655], ["H", 0.0, 0.8333, 0.2655], ["H", 0.0, 0.3333, 0.2655], ["N", 0.5155, 0.3242, 0.9123], ["O", 0.6718, 0.6731, 0.9065], ["Zr", 0.3961, 0.572, 0.6911], ["O", 0.8495, 0.006, 0.8974], ["Zr", 0.2427, 0.3287, 0.7453], ["O", 0.2088, 0.6609, 0.7968], ["O", 0.6699, 0.3351, 0.9627], ["O", 0.8643, 0.9223, 0.8377], ["N", 0.6227, 0.6375, 0.7097], ["N", 0.2841, 0.5068, 0.833], ["O", 0.3287, 0.657, 0.9615], ["Zr", 0.8189, 0.4325, 0.748], ["O", 0.1865, 0.7348, 0.7075], ["N", 0.0207, 0.8285, 0.8963], ["Zr", 0.4738, 0.0166, 0.871], ["Zr", 0.2665, 0.0034, 0.805], ["O", 0.1757, 0.8342, 0.6539], ["Zr", 0.5281, 0.1569, 0.9354], ["O", 0.499, 0.5035, 0.6565], ["Zr", 0.3821, 0.3811, 0.8224], ["O", 0.2555, 0.0359, 0.7057], ["N", 0.8679, 0.6769, 0.8445], ["Zr", 0.8967, 0.1535, 0.7493], ["N", 0.602, 0.3659, 0.7356], ["O", 0.3614, 0.3665, 0.7065], ["O", 0.334, 0.1611, 0.6538], ["Zr", 0.0126, 0.3688, 0.6832], ["O", 0.669, 0.7341, 0.7785], ["N", 0.2734, 0.8759, 0.8416], ["Zr", 0.9788, 0.1457, 0.9359], ["O", 0.1822, 0.464, 0.713], ["Zr", 0.6596, 0.1016, 0.8011], ["Zr", 0.8255, 0.1634, 0.8777], ["Zr", 0.0131, 0.1004, 0.8144], ["O", 0.7954, 0.5837, 0.7731], ["O", 0.1585, 0.1424, 0.914], ["O", 0.1649, 0.8363, 0.9632], ["Zr", 0.5958, 0.8564, 0.7546], ["O", 0.5021, 0.8525, 0.8646], ["Zr", 0.1477, 0.4416, 0.8717], ["O", 0.8331, 0.18, 0.6566], ["Zr", 0.0717, 0.7133, 0.8654], ["O", 0.525, 0.119, 0.7019], ["N", 0.8149, 0.0301, 0.7852], ["Zr", 0.8409, 0.8142, 0.8794], ["O", 0.4989, 0.0038, 0.9647], ["O", 0.349, 0.005, 0.9081], ["O", 0.8374, 0.1542, 0.9637], ["Zr", 0.9975, 0.6799, 0.684], ["O", 0.001, 0.5013, 0.9642], ["O", 0.3372, 0.1574, 0.9614], ["O", 0.4127, 0.4312, 0.7779], ["Zr", 0.7581, 0.4386, 0.8527], ["Zr", 0.8458, 0.7624, 0.8045], ["Zr", 0.1105, 0.9645, 0.7428], ["O", 0.0076, 0.9936, 0.962], ["O", 0.8376, 0.3023, 0.7826], ["Zr", 0.6965, 0.5064, 0.9306], ["N", 0.9874, 0.3094, 0.9047], ["N", 0.8546, 0.4997, 0.7042], ["O", 0.4077, 0.6465, 0.7437], ["Zr", 0.5094, 0.6721, 0.9338], ["O", 0.7689, 0.9659, 0.7181], ["O", 0.9939, 0.2434, 0.8428], ["Zr", 0.6478, 0.4539, 0.6876], ["N", 0.0718, 0.1455, 0.7241], ["Zr", 0.1443, 0.5041, 0.9363], ["O", 0.8455, 0.2508, 0.7139], ["Zr", 0.5973, 0.5488, 0.7538], ["O", 0.0126, 0.5168, 0.6542], ["N", 0.2708, 0.9121, 0.7582], ["N", 0.0413, 0.9242, 0.7892], ["Zr", 0.0534, 0.4505, 0.8032], ["Zr", 0.4601, 0.138, 0.7451], ["O", 0.8117, 0.4942, 0.8942], ["O", 0.9599, 0.8185, 0.7122], ["O", 0.5779, 0.4349, 0.8357], ["Zr", 0.1568, 0.9581, 0.9304], ["O", 0.6458, 0.8209, 0.9627], ["Zr", 0.2426, 0.7044, 0.751], ["O", 0.5084, 0.9946, 0.6536], ["O", 0.0857, 0.2861, 0.7792], ["O", 0.4872, 0.861, 0.7069], ["N", 0.6693, 0.181, 0.8456], ["O", 0.66, 0.3356, 0.6544], ["Zr", 0.6703, 0.0596, 0.6909], ["O", 0.3428, 0.6634, 0.6564], ["O", 0.6774, 0.8575, 0.6564], ["N", 0.9862, 0.4964, 0.8427], ["Zr", 0.3445, 0.9225, 0.6862], ["O", 0.0391, 0.5321, 0.7577], ["N", 0.5065, 0.8724, 0.7944], ["Zr", 0.7909, 0.8147, 0.688], ["O", 0.1521, 0.6167, 0.8935], ["O", 0.6332, 0.0759, 0.7507], ["Zr", 0.1855, 0.168, 0.6811], ["N", 0.3165, 0.496, 0.907], ["O", 0.823, 0.6484, 0.9629], ["Zr", 0.3773, 0.7446, 0.8276], ["O", 0.0036, 0.0026, 0.6573], ["N", 0.8208, 0.6684, 0.6591], ["O", 0.639, 0.1093, 0.9039], ["N", 0.2335, 0.1657, 0.8242], ["O", 0.4868, 0.1402, 0.792], ["N", 0.1556, 0.3278, 0.6586], ["Zr", 0.3372, 0.3298, 0.9286], ["N", 0.1552, 0.3293, 0.9591], ["O", 0.2856, 0.1666, 0.7585], ["N", 0.5026, 0.5076, 0.9582]]}, "definitions": "The barrier for holes is the channel's valence edge less the insulator's, and that for electrons is the insulator's conduction edge less the channel's. By our own rule, the glass's valence edge passes over one filled level for every 20 anions, which in oxides usually puts it 0.2 to 0.7 eV under the highest, and with nitrogen can put it further. Its conduction edge passes over up to as many empty levels that are spread over fewer than ten atoms.", "run_times": ["r²SCAN and HSE06 on the channel's crystal (8 atoms): 8 s on 16 vCPUs (Intel Xeon).", "melt, quench and vibrations of the glass with PET-MAD, 6 runs (104 atoms): 971 to 1,063 s each on 4 vCPUs (Intel Xeon).", "r²SCAN relaxation of the glass in the DFT code, 6 runs (104 atoms): 170 to 737 s each on 16 vCPUs (AMD EPYC, Intel Xeon).", "levels of the glass in the DFT code, once with HSE06 and twice with dielectric-dependent PBE0, 6 runs (104 atoms): 196 to 288 s each on 16 vCPUs (AMD EPYC).", "melt and quench of the insulator on the channel with PET-MAD, 10 runs (277 atoms): 1,264 to 1,665 s each on 16 vCPUs (AMD EPYC).", "r²SCAN relaxation of the stack in the DFT code, 10 runs (373 atoms): 171 to 679 s each on 16 vCPUs (AMD EPYC, Intel Xeon)."]}